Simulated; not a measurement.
{"property": "charge levels of a point defect", "host": "monoclinic HfO₂", "formula": "HfO2", "space_group": "P2_1/c", "defect": "an interstitial H", "symbol": "H_i", "method": "The defects' values and the gaps are calculated by DFT, and not measured. The main ones are the hybrid HSE06's, with PBE0's and r²SCAN's beside them where those were obtained. The program is the DFT code, a plane-wave PAW code, at 420 eV, with one mean-value k-point in each supercell. In every functional the cell is held at r²SCAN's lattice, and the host's sites and the distances between them are r²SCAN's. At each charge r²SCAN relaxed many starts in the small cell (sites, bonds made or broken, spins and random moves), and the best of those in the main cell. HSE06 then relaxed the best few at the charges that might be stable, with further starts where a carrier might settle on one atom. PBE0, whose gap is wider, relaxed HSE06's lowest states again. Charged cells have Kumagai and Oba's correction (Phys. Rev. B 89, 195205), by our own code, with the static permittivity. Band edges are the perfect crystal's in the same functional, a hybrid's from a coarse mesh plus r²SCAN's change to a fine one, and they aren't shifted to the measured gap. As a check of the size, r²SCAN's lowest structures were relaxed again in the large cell. There is no spin–orbit coupling, dispersion term or vibrational energy. Each run's spin is collinear and fixed. Open shells with no net spin were tried only on dangling bonds in a covalent crystal, or where some moments had turned over by themselves. Holes on separate anions were mostly tried only with parallel spins, so their net spin is undecided.", "known_error": "Against 60 measured levels of pairs, most of them in Si and none a deep one in an oxide, this method's HSE06 missed by 0.09 eV on average and by at most 0.42, so close levels or spins may be in the wrong order, and 14 of the 60 came out metastable or at or beyond a band's edge. Against 18 measured binding energies HSE06 missed by 0.21 eV on average and by at most 0.74, nearly always binding too strongly. Other functionals' values weren't checked against measurements. Levels in wide-gap oxides and nitrides are probably less sure, since they move with the share of exact exchange. The large cell moved about 95% of r²SCAN's levels and bindings by 0.09 eV or less, though it tends to move a layered host's further. Searching 61 defects again, with three times the random moves, found a lower state in HSE06 for 5 of them, by 0.2 to 0.5 eV, and at 7 of 183 stable charges.", "definitions": "Each charge has the lowest sites, shape and spin that were found for it, so a level may join states on unlike sites. Levels are thermodynamic. Stable charges, structures and unlabelled values are HSE06's. A level at or just beyond an edge is of a localised state, and may lie inside the real gap, above all where HSE06's is too narrow. Another functional's values are for the same charges, from its own valence band, and may lie outside its own gap. They're left out where no such state was obtained in it, or its lowest isn't counted. A state isn't counted if a carrier has over 30% of its weight spread on the far half of the atoms, so shallow, hydrogen-like levels are missing, and such a donor or acceptor shows as charged across the gap. Nor is one in which the host breaks down at an extreme charge, by joining its anions with more holes than the parts bring or by further atoms leaving their sites, though most that have a milder charge's shape do count, as do most pairs with v_O at +2. Such states weren't searched in full. A state's energy is its cell's less the perfect cell's, with its electrons exchanged at the valence band's top and no reservoir for its atoms. Its nearest atoms are in Å from its middle. An atom's moment is the spin in its share of the cell, which can be a neighbour's dangling bond's. A small v is a vacancy.", "band_gap_eV": {"HSE06": 5.69, "PBE0": 6.45, "r2SCAN": 4.59}, "stable_charges_in_HSE06": [1, -1], "charge_transition_levels": [{"transition": "(+1/-1)", "above_valence_band_eV": {"HSE06": 4.05, "PBE0": 4.44, "r2SCAN": 3.25, "r2SCAN_in_the_large_cell": 3.24}, "below_conduction_band_in_HSE06_eV": 1.63}], "levels_of_metastable_charges_between": [{"transition": "(+1/0)", "above_valence_band_eV": {"HSE06": 5.44, "r2SCAN": 4.51}, "below_conduction_band_in_HSE06_eV": 0.25}, {"transition": "(0/-1)", "above_valence_band_eV": {"HSE06": 2.67, "r2SCAN": 1.98}, "below_conduction_band_in_HSE06_eV": 3.02}], "states": [{"method": "HSE06", "charge": 1, "stable_for_fermi_levels_eV": [0.0, 4.05], "net_spin_μB": 0, "structure": "One H lies between the sites, with 1 O at 0.97 Å.", "energy_eV": {"HSE06": -18.536}, "of_which_Kumagai_Oba_correction_eV": 0.101, "nearest_atoms": ["H 0.00 0.00 0.00", "O -0.36 0.77 0.48", "O -0.96 -1.61 -0.37", "O 1.38 -1.27 1.32", "Hf -2.31 -0.21 0.36", "O 1.81 -1.18 -1.28", "Hf 0.33 0.23 2.58", "Hf 0.82 2.52 -0.13", "O 0.03 1.79 -1.99", "O -1.43 -0.80 2.23", "O 1.82 1.40 1.54", "Hf 0.74 -2.77 -0.08", "O 2.33 1.32 -1.07", "Hf 1.19 0.28 -2.73"], "next_state_found": {"method": "HSE06", "higher_by_eV": {"HSE06": 0.06}, "net_spin_μB": 0, "structure": "One H lies between the sites, with 1 O at 0.97 Å."}}, {"method": "HSE06", "charge": 0, "stable_for_fermi_levels_eV": null, "net_spin_μB": 1, "structure": "One H lies between the sites, with 1 O at 1.80 Å and 1 Hf at 2.13 Å. Its largest moments, in μB, are 0.60 on H and 0.14 on O.", "energy_eV": {"HSE06": -13.097}, "of_which_Kumagai_Oba_correction_eV": 0}, {"method": "HSE06", "charge": -1, "stable_for_fermi_levels_eV": [4.05, 5.69], "net_spin_μB": 0, "structure": "One H lies between the sites, with 2 Hf at 1.99 to 2.00 Å and 4 O at 2.14 to 2.25 Å.", "energy_eV": {"HSE06": -10.431}, "of_which_Kumagai_Oba_correction_eV": 0.07, "nearest_atoms": ["H 0.00 0.00 0.00", "Hf -0.03 1.93 -0.49", "Hf -0.48 -0.09 1.94", "O 1.34 0.76 -1.49", "O -1.84 1.02 0.46", "O -1.22 -1.66 0.66", "O 0.62 1.58 1.47", "Hf -2.23 -0.51 -0.96", "O 1.66 -2.01 -0.30", "O -0.68 -1.64 -1.97", "O -1.16 0.99 -2.18", "O 1.25 -1.15 2.29"]}, {"method": "HSE06", "charge": -2, "stable_for_fermi_levels_eV": null, "net_spin_μB": 1, "structure": "One H lies between the sites, with 2 Hf at 1.96 to 2.00 Å and 4 O at 2.15 to 2.24 Å. Its largest moments, in μB, are 0.23 on Hf.", "energy_eV": {"HSE06": -4.499}, "of_which_Kumagai_Oba_correction_eV": 0.285}, {"method": "HSE06", "charge": -3, "stable_for_fermi_levels_eV": null, "net_spin_μB": 0, "structure": "One H lies between the sites, with 2 Hf at 1.94 to 2.00 Å and 4 O at 2.16 to 2.25 Å.", "energy_eV": {"HSE06": 1.521}, "of_which_Kumagai_Oba_correction_eV": 0.709}], "search": {"charges_tried": [-5, -4, -3, -2, -1, 0, 1], "r2SCAN_relaxations_in_the_small_cell": 533, "r2SCAN_relaxations_in_the_main_cell": 32, "HSE06_relaxations": 13}, "host_crystal": {"lattice": "relaxed in r²SCAN", "primitive_cell_Å": ["5.1140 0.0000 -0.0063", "0.0000 5.1815 0.0000", "-0.8642 0.0000 5.2243"], "atoms_Å": ["Hf 0.8923 0.2168 1.5230", "Hf 3.3574 4.9648 3.6950", "Hf 3.7896 2.8075 1.0828", "Hf 0.4602 2.3740 4.1351", "O -0.1845 3.8465 2.7241", "O 4.4343 1.3350 2.4938", "O 4.0022 1.2557 5.1060", "O 0.2476 3.9258 0.1120", "O 1.6318 0.8613 3.4243", "O 2.6180 4.3202 1.7937", "O 2.1859 3.4521 4.4058", "O 2.0639 1.7294 0.8121"], "static_permittivity_in_r2SCAN_xx_yy_zz": [19.8, 18.3, 15.0], "supercells": {"small": {"atoms": 96, "nearest_image_Å": 10.6}, "main": {"atoms": 144, "nearest_image_Å": 12.4, "matrix": [[-1, 2, -1], [1, 2, 1], [2, -1, -1]], "k_point": [0.23, -0.23, -0.208]}, "large": {"atoms": 288, "nearest_image_Å": 15.9}}}, "notes_on_the_results": {"notes_with_values_in_HSE06_unless_they_name_another_method": ["In HSE06 the host traps a hole by itself, 0.10 eV from the band's edge, so a further one that a defect holds no more than 0.05 eV deeper isn't counted."]}, "run_times": ["search of many r²SCAN relaxations, four at a time, in the small cell, 7 runs (97 atoms): 1,105 to 8,135 s each on 16 vCPUs (AMD EPYC).", "r²SCAN relaxation, in the main cell, 33 runs: 79 to 398 s each on 8 vCPUs (AMD EPYC).", "HSE06 band edges, in the primitive cell (12 atoms): 17 s on 32 vCPUs (AMD EPYC).", "r²SCAN band edges, in the primitive cell, 2 runs (12 atoms): 8 to 42 s each on 32 vCPUs (AMD EPYC).", "HSE06 relaxation, in the main cell, 14 runs: 7 to 27 s each on one H100.", "r²SCAN relaxation, in the large cell: 94 s on 32 vCPUs (AMD EPYC).", "r²SCAN relaxation, in the large cell, 3 runs: 7 to 11 s each on one H100.", "PBE0 relaxation, in the main cell, 5 runs: 6 to 15 s each on one H100.", "PBE0 band edges, in the primitive cell (12 atoms): 15 s on 32 vCPUs (AMD EPYC)."]}